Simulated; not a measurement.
{"formula": "LaYO2Te", "space_group": "I4mm", "property": "band gap", "method": {"name": "HSE06, without phonons or spin–orbit coupling, but for the values that name the coupling", "program": "dft", "known_error": "In our tests on 150 semiconductors to which it gave 1 to 4 eV, HSE06 missed the measured gap by 0.3 eV on average, and was up to about 1 eV too narrow in ionic ones."}, "notes": ["HSE06's band edges were sought on its k-mesh, at points where the ground state's bands lie at or near their edges, and where its own levels pointed to a narrower gap. So a place that symmetry doesn't fix is usually taken from those bands, and is only rough.", "The change that spin–orbit coupling makes to the gap is from HSE06 made self-consistent with it.", "In our tests on 16 gaps under 4 eV, HSE06 with the coupling was 0.2 eV narrower than measured on average, and it can be 1 eV narrower in an ionic crystal.", "Coordinates of k are in the reciprocal axes of the conventional cell."], "structure": {"cell": {"a": 4.024, "c": 12.85}, "sites": [["La", "2a", 0, 0, 0], ["Y", "2a", 0, 0, 0.3224], ["O", "4b", 0, 0.5, 0.4023], ["Te", "2a", 0, 0, 0.6629]], "relaxed_in": "r²SCAN", "starting_structure": "a calculated one from the Alexandria database"}, "values": {"band_gap_eV": 2.26, "gap_type": "indirect", "valence_top_at": "near k = (0.37, 0, 0)", "conduction_bottom_at": "zone-boundary point k = (0.5, 0.5, 0.5)", "least_direct_gap_eV": 3.04, "least_direct_gap_at": "zone-boundary point k = (0, 0, 1)", "band_gap_with_spin_orbit_eV": 2.2, "least_direct_gap_with_spin_orbit_eV": 2.76}, "ground_state": {"method": "r²SCAN", "program": "dft", "energy_above_hull_meV_per_atom": 21, "band_gap_eV": 2.02, "band_gap_with_spin_orbit_eV": 1.94, "magnetic_order": "none"}, "run_times": {"this_property": ["HSE06 single point with band energies, 2 runs (5 atoms): 9 s (32 k-points, bands at 2 k-points) and 24 s (147 k-points, bands at 5 k-points) on 16 vCPUs (AMD EPYC).", "HSE06+SOC single point with band energies (5 atoms, 32 k-points, bands at 2 k-points): 45 s on 16 vCPUs (AMD EPYC).", "Together these used 21 vCPU-minutes."]}}